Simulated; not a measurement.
{"formula": "SrO2", "space_group": "I4/mmm", "property": "elastic stiffness", "method": {"name": "r²SCAN, from the stresses under strains of about 1% with the atoms relaxed, at 0 K", "program": "dft", "known_error": "In our tests of r²SCAN on semiconductors and insulators without moments, the bulk modulus was typically 6% from the measured one (167 crystals), and the shear modulus 4%, mostly too high (57)."}, "notes": ["The constants are the independent ones, in Voigt's notation, with x along a and y in the plane of a and b.", "The first three moduli are a polycrystal's, as Hill's means of Reuss's and Voigt's bounds, and they give the sound speeds and the Debye temperature. The hydrostatic bulk modulus is a single crystal's, in the limit of zero pressure. The minimum conductivity is Cahill's estimate of what vibrations alone would carry in the same solid fully disordered, at high temperature, and isn't the crystal's.", "An elastically stable crystal can still have unstable vibrations.", "The remaining notes are on the crystal's structure and ground state.", "A real form can lie above another if it is made at high pressure or temperature. DFT can also misrank two forms, as r²SCAN puts rutile above anatase, and hcp Co above bcc.", "The gap in r²SCAN is typically 20 to 30% too narrow, by our tests."], "structure": {"cell": {"a": 3.538, "c": 6.674}, "sites": [["Sr", "2a", 0, 0, 0], ["O", "4e", 0, 0, 0.3885]], "relaxed_in": "r²SCAN", "starting_structure": "a measured one from the Crystallography Open Database"}, "values": {"bulk_modulus_GPa": 86.6, "shear_modulus_GPa": 48.8, "young_modulus_GPa": 123, "poisson_ratio": 0.26, "elastically_stable": true, "elastic_constants_GPa": {"C11": 178, "C12": 68.3, "C13": 41.6, "C33": 135, "C44": 36.0, "C66": 67.9}, "density_g_per_cm3": 4.76, "hydrostatic_bulk_modulus_GPa": 85.0, "bulk_modulus_bounds_GPa": [85.0, 88.1], "shear_modulus_bounds_GPa": [47.0, 50.5], "universal_anisotropy_index": 0.41, "bulk_over_shear_modulus": 1.77, "young_moduli_along_x_y_z_GPa": [146, 146, 121], "linear_compressibilities_along_x_y_z_per_TPa": [3.14, 3.14, 5.49], "longitudinal_sound_speed_km_per_s": 5.65, "transverse_sound_speed_km_per_s": 3.2, "mean_sound_speed_km_per_s": 3.56, "debye_temperature_K": 441, "minimum_lattice_thermal_conductivity_W_per_m_K": 1.2}, "measured": ["Measured: density 4.7 g/cm³ (tetragonal).", "Measured: density 4.71 g/cm³ (tetragonal, X-ray density)."], "ground_state": {"method": "r²SCAN", "program": "dft", "energy_above_hull_meV_per_atom": 9, "magnetic_order": "none"}, "notes_on_the_results": {"notes": ["The remaining notes are on the crystal's structure and ground state.", "The crystal lies 9 meV per atom above another structure of this formula, one from OQMD in space group C2/c."]}, "run_times": {"this_property": ["r²SCAN relaxation in a fixed cell for the elastic constants, 5 runs (3 atoms, 432 k-points): from 3 s (1 step) to 17 s (5 steps) on 4 vCPUs (Intel Xeon), summing to 61 s."]}}